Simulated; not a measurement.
{"property": "core-level binding energies and their shifts (XPS)", "surface": "α-cristobalite SiO₂(101) with 4.9 single silanols per nm²", "species": "What this step leaves on the surface.", "step": "First ligand exchange, on α-cristobalite SiO₂(101) with 4.9 single silanols per nm²: RuCp₂ binds at O–H and loses Cp as CpH", "equation": "O–H* + RuCp₂ → O–Ru(C₅H₅)* + CpH", "notation": "A star marks what is bound to the surface. Cp is cyclopentadienyl.", "molecules": ["RuCp₂, bis(cyclopentadienyl)ruthenium", "CpH, cyclopentadiene"], "structure_from": "r²SCAN+rVV10 in our DFT code relaxed it, after a search with a learned potential. In that functional the step's energy is +1.93 eV, where a negative one is downhill. That doesn't show that the step occurs, and the product may have lower forms.", "series": ["Core levels after a step on several surfaces: RuCp₂ binds at X–H and loses Cp as CpH, changing the surface", "Core levels after a step on α-cristobalite SiO₂(101) with 4.9 single silanols per nm²: M(C₅H₅)₂ binds at O–H and loses Cp as CpH, changing the central atom M", "Core levels after a step on α-cristobalite SiO₂(101) with 4.9 single silanols per nm²: RuL₂ binds at O–H and loses L as HL, changing the ligand L"], "slab": "The slab was cut from the bulk crystal, with two sheets of tetrahedra. Its lowest layers are held at the bulk's places, and their cut bonds are capped with H. Its top was annealed with the learned potential PET-MAD-S 1.6, and r²SCAN+rVV10 then chose among several forms. Here its cell has 64 O, 32 Si, 20 H, Ru and 5 C in all, on 1.63 nm², which makes 0.61 of the added species per nm².", "definition": "A binding energy is the energy that takes one electron out of that atom's core shell, with the other electrons relaxed and the nuclei held, as in the main line of an X-ray photoelectron spectrum (XPS). It counts from the clean face's vacuum level, with the substrate's own lines held where they are on the clean face, as spectra are aligned in practice. A measured spectrum counts from the sample's Fermi level, and so lies several eV lower, so it's the distances between the lines here, the substrate's included, that compare with one. A shift is this line less the other, so that a positive one is a higher binding energy. Its initial-state part is the change in the depth of the shell's Kohn–Sham level without a hole, and its final-state part is the rest, which is negative where the hole is better screened. Satellites, multiplets and vibrations are left out.", "method": "Plane-wave PAW DFT in VASP 6.6.1, in r²SCAN, HSE06 and PBEsol, all on that one structure, with a cutoff of 450 eV, real-space projectors, Gaussian smearing of 0.05 eV, the Γ point, and the Coulomb kernel cut off across the vacuum. The PAW files are O, Si_GW, H, Ru and C. Each energy is the difference of two self-consistent total energies, with and without the hole (ΔSCF). The hole is spherical and has no spin, and the rest of the core is frozen. The runs have no spin. The electron leaves the slab. Our own classical correction turns the thin slab, with a hole in every cell, into a thick solid with one hole. It treats the hole as a charge in a layered dielectric (after Komsa and Pasquarello, Phys. Rev. Lett. 110, 095505, 2013), whose permittivity is the slab's own answer to a field in r²SCAN. With a hole the bands' fillings are held, with few or no empty bands, so VASP's warnings of too few bands and of their order are expected. The energy is minimised until a step gains under 3 meV, or for at most 16 steps (twice, if those still gain over 30), in PBEsol from the ground state's orbitals, and then in each other functional from the last one's. That aims at the state which grows out of the ground state, though where the hole pulls an empty level down, electrons can drift into it. Charges are Bader's, from critic2, and count the hole's own. They're only a rough guide to a shift, since a hole makes its atom's basin swell, and the border between two atoms of one element moves easily. So a species' gain of Bader electrons overstates what the hole draws from the slab, most of all where its atom is bonded to the surface. A bond here is a distance within about 0.4 Å of the sum of two covalent radii.", "scale": "The calculation gives only differences, so each functional is made to match one measured line of each element, which no shift depends on: Ru 3d5/2 at 280 eV from the Fermi level in ruthenium (as given by the X-Ray Data Booklet), with HSE06 made to match r²SCAN on RuCp2 gas instead; C 1s at 290.84 eV in CH4 gas (as given by Wang and Chong, 2025); O 1s at 539.9 eV in H2O gas (as given by Ozaki et al., 2016); Si 2p3/2 at 107.1 eV in SiH4 gas (our estimate from the 107.3 eV that Ozaki et al., 2016 give for Si 2p, which we take for the doublet's centre). ", "known_errors": "Our lab check was on OH, water and small molecules on oxides, half of them on TiO₂. r²SCAN missed 14 measured shifts between two lines of one element in one sample by 0.30 eV on average, or 11% of their mean size (HSE06 by 0.31 eV and PBEsol by 0.29 eV), and by 1.1 at most, and had the right sign in 14 of the 14 of 0.2 eV or more. It missed 4 distances between lines of unlike elements by 0.34 eV on average, or 0.16% (HSE06 by 0.26 eV and PBEsol by 0.53 eV), and by 0.5 at most. That met our own marks. It had no case like this one, with such a species on this sort of substrate, so these values' errors may be larger. A transition metal's own line in a compound is less sure: r²SCAN missed 6 measured shifts of Ti, Cr, Fe and Co between gases by 0.45 eV on average, or 18% (HSE06 by 0.30 eV). The scale of Ru is set in a metallic crystal, and carries over to other materials less well. On such scales r²SCAN's binding energies of gases were off from measurements by -0.1 to +0.1 eV for Sn, -1.2 to -0.3 eV for Ti, -1.1 to -0.3 eV for Cr, +0.3 to +0.4 eV for Fe and +0.2 to +0.9 eV for Co (at most 0.3%), and no other element was tested. A distance between such a line and another element's has that error too, and shifts between like compounds should be surer. On the molecules by which we chose the PAW files, r²SCAN's shifts differed on average from those of all-electron PySCF, whose whole core relaxes, by 0.34 eV for Ru (5%; 3 molecules; 0.07 eV in the final-state part alone), 0.05 eV for C (1%; 10 molecules; 0.03 eV in the final-state part alone), 0.03 eV for O (2%; 8 molecules; 0.05 eV in the final-state part alone) and 0.18 eV for Si (7%; 6 molecules; 0.11 eV in the final-state part alone). In tests on a few insulators and semiconductors, a line moved by 0.03 eV on average and 0.16 at most with the holes twice as far apart, at the same coverage (21 holes, in PBEsol); by 0.03 eV on average and 0.10 at most with a thicker slab (9 holes, in PBEsol); by 0.01 eV on average and 0.08 at most with a finer k-mesh (15 holes, in PBEsol); by 0.03 eV on average and 0.13 at most with a cutoff of 600 eV and exact projectors (9 holes, in r²SCAN). Between our thin slabs of one compound, the distance of the substrate's own lines from each other varies by up to about 0.4 eV (0.7 in SrTiO₃). No shift of a surface species from a free molecule was checked against measurements, and such a one also has the error of the face's vacuum level. The lines are for this coverage, and include the field of the species in the other cells. In three PBEsol tests outside metals, a quarter of the coverage moved a line by 0.14 to 0.37 eV, or 14 to 27% of the species' change to the vacuum level. A line also depends on its structure: bonds 0.02 Å shorter moved one molecule's Hf 4f by 0.22 eV.", "substrate": {"about": "Its own lines are of a hole on one atom near the clean slab's middle, which is only 4 Å under its outermost atoms, moved by their initial-state shifts to the mean of that element's atoms there.", "binding_energy_eV": {"Si 2p3/2": {"r²SCAN": 108.64, "HSE06": 108.69, "PBEsol": 108.4}, "O 1s": {"r²SCAN": 537.97, "HSE06": 537.95, "PBEsol": 537.94}}, "electronic_permittivity_in_the_slab's_middle_in_r²SCAN": 2.2, "change_of_the_vacuum_level_from_the_clean_face's_in_r²SCAN_eV": -0.42}, "lines": [{"line": "Ru 3d5/2", "atom": "Ru1", "which_is": "Ru in C5H5Ru, bonded to 5 C, and to 2 O of the surface", "atoms_like_it_with_itself": 1, "bond_lengths_ang": {"C": [2.08, 2.08, 2.08, 2.11, 2.13], "surface O": [2.06, 2.3]}, "height_over_the_clean_face's_outermost_heavy_atom_ang": 1.0, "binding_energy_eV": {"r²SCAN": 286.44, "HSE06": 286.51, "PBEsol": 286.29}, "shifts": [{"from": "free RuCp2's Ru bonded to 10 C", "eV": {"r²SCAN": 0.68, "HSE06": 0.74, "PBEsol": 0.57}, "initial-state_part_in_r²SCAN_eV": 0.83, "final-state_part_in_r²SCAN_eV": -0.15}], "in_r²SCAN": {"bader_charge_without_and_with_the_hole_e": [0.8, 0.68], "species'_gain_of_bader_electrons_with_the_hole": 0.27, "correction_for_the_hole's_images_already_included_eV": 2.25}}, {"line": "C 1s", "atom": "C2", "which_is": "C in C5H5Ru, bonded to H, 2 C and Ru", "atoms_like_it_with_itself": 5, "bond_lengths_ang": {"H": [1.08], "C": [1.44, 1.44], "Ru": [2.08]}, "height_over_the_clean_face's_outermost_heavy_atom_ang": 1.7, "binding_energy_eV": {"r²SCAN": 290.62, "HSE06": 290.74, "PBEsol": 290.7}, "shifts": [{"from": "free RuCp2's C bonded to H, 2 C and Ru", "eV": {"r²SCAN": 0.54, "HSE06": 0.56, "PBEsol": 0.48}, "initial-state_part_in_r²SCAN_eV": 0.93, "final-state_part_in_r²SCAN_eV": -0.39}], "in_r²SCAN": {"bader_charge_without_and_with_the_hole_e": [-0.06, -1.16], "species'_gain_of_bader_electrons_with_the_hole": 0.16, "range_of_the_like_atoms'_initial-state_shifts_from_this_one_eV": [-0.14, 0.04], "correction_for_the_hole's_images_already_included_eV": 2.23}}, {"line": "O 1s", "atom": "O3", "which_is": "surface O bonded to H and Si, and to Ru of the species", "atoms_like_it_with_itself": 1, "bond_lengths_ang": {"H": [0.96], "Si": [1.66], "species Ru": [2.3]}, "height_over_the_clean_face's_outermost_heavy_atom_ang": 0.0, "binding_energy_eV": {"r²SCAN": 539.25, "HSE06": 539.27, "PBEsol": 539.19}, "shifts": [{"from": "the substrate's own line", "eV": {"r²SCAN": 1.28, "HSE06": 1.32, "PBEsol": 1.25}, "initial-state_part_in_r²SCAN_eV": 1.17, "final-state_part_in_r²SCAN_eV": 0.11}], "in_r²SCAN": {"bader_charge_without_and_with_the_hole_e": [-1.42, -0.89], "correction_for_the_hole's_images_already_included_eV": 2.08}}, {"line": "O 1s", "atom": "O4", "which_is": "surface O bonded to Si, and to Ru of the species", "atoms_like_it_with_itself": 1, "bond_lengths_ang": {"Si": [1.59], "species Ru": [2.06]}, "hydrogen_bonds": ["accepted from O, 2.10 Å from the H"], "height_over_the_clean_face's_outermost_heavy_atom_ang": -0.4, "binding_energy_eV": {"r²SCAN": 535.81, "HSE06": 535.76, "PBEsol": 535.97}, "shifts": [{"from": "the substrate's own line", "eV": {"r²SCAN": -2.16, "HSE06": -2.2, "PBEsol": -1.97}, "initial-state_part_in_r²SCAN_eV": -1.29, "final-state_part_in_r²SCAN_eV": -0.87}], "in_r²SCAN": {"bader_charge_without_and_with_the_hole_e": [-1.46, -0.85], "correction_for_the_hole's_images_already_included_eV": 2.06}}], "agreement_of_the_functionals": {"shifts_whose_sign_they_agree_on": 4, "shifts_whose_sign_they_disagree_on": 0, "their_mean_span": "0.14 eV, or 12% of the shifts' mean size"}, "clean_face's_top_atoms'_binding_energies_in_r²SCAN_eV": ["O bonded to H and Si, 0.3 Å deep: 538.52", "O bonded to 2 Si, 1.3 Å deep: 538.13", "O bonded to 2 Si, 1.9 Å deep: 538.04", "O bonded to 2 Si, 2.9 Å deep: 537.98"], "structure": {"about": "In Å, with z along the outward normal. The atoms with lines are numbered, and the rest of the species and the slab's nearest atoms follow.", "cell_ang": [[12.857, 0.0, 0.0], [-2.052, 12.692, 0.0], [0.0, 0.0, 22.0]], "atoms": ["Ru1 0.00 0.00 0.00", "C2 0.01 -1.97 0.67", "O3 1.85 0.89 -1.02", "O4 -1.17 0.81 -1.49", "C -1.28 -1.38 0.89", "C -1.09 -0.25 1.75", "C 0.31 -0.17 2.08", "C 0.99 -1.24 1.43", "H 0.22 -2.81 0.02", "H -2.22 -1.70 0.46", "H -1.86 0.44 2.08", "H 0.77 0.59 2.69", "H 2.04 -1.46 1.46", "H 2.54 0.36 -0.62", "Si -1.52 0.01 -2.81", "Si 2.21 1.58 -2.49", "H -1.53 2.85 -1.12", "O 0.90 2.41 -2.85", "O -1.05 0.96 -4.07", "O 2.49 -2.66 -1.30", "O 2.47 0.41 -3.57", "O -0.72 -1.41 -2.93", "O 3.50 2.54 -2.36", "O -3.07 -0.45 -3.04", "O -1.78 3.79 -1.11", "Si -0.27 2.37 -3.98", "H 3.42 -2.64 -1.04", "O 0.62 -3.60 -2.96", "O -1.91 -3.75 -2.34", "Si 2.19 -3.28 -2.77", "Si -0.84 -2.97 -3.28", "O -1.28 3.59 -3.69"]}, "run_times": ["the ground state of a slab in VASP, in PBEsol and then r²SCAN and then HSE06, with its answer to a field (122 atoms): 1,103 s on 16 vCPUs (Intel Xeon).", "a core hole of a slab in VASP, in PBEsol and then r²SCAN and then HSE06, 4 runs (122 atoms): 582 to 1,071 s each on 16 vCPUs (AMD EPYC)."]}